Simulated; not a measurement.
{"formula": "Ti3Se2S4", "space_group": "P3m1", "property": "electron–phonon coupling and superconductivity", "method": {"name": "An attempt at harmonic phonons and their coupling to the electrons by linear response in r²SCAN, without spin–orbit coupling", "program": "dft", "known_error": "In our tests, several metals that have been made had an imaginary phonon in PBEsol, and of the 48 that didn't, three had one in r²SCAN."}, "notes": ["The second relaxation and the linear response have no dispersion forces."], "structure": {"cell": {"a": 3.452, "c": 17.617}, "sites": [["Ti", "1a", 0, 0, 0], ["Ti", "1a", 0, 0, 0.3212], ["Ti", "1a", 0, 0, 0.6595], ["Se", "1b", "1/3", "2/3", 0.412], ["Se", "1b", "1/3", "2/3", 0.7502], ["S", "1b", "1/3", "2/3", 0.079], ["S", "1c", "2/3", "1/3", 0.2451], ["S", "1c", "2/3", "1/3", 0.5831], ["S", "1c", "2/3", "1/3", 0.9211]], "relaxed_in": "r²SCAN+rVV10", "starting_structure": "a calculated one from the Materials Project"}, "values": {"electron_phonon_coupling_lambda": null, "superconducting_temperature_K": null}, "ground_state": {"method": "r²SCAN+rVV10", "program": "dft", "energy_above_hull_meV_per_atom": 2, "magnetic_order": "none"}, "notes_on_the_results": {"notes": ["No value is given. In r²SCAN it has an imaginary harmonic phonon, of 5.3i meV at q = (0.5, 0, 0) in the reciprocal axes of the cell that is given. The crystal may distort, or be held by its atoms' own motion, or the functional may be wrong. In that phonon, Ti has 90% of the atoms' mean square displacement and S 10%. That displacement is 100% in the plane of a and b. Of the mean square motion between Ti and its nearest neighbours (S and Se), 43% is along the bonds and the rest across them. For the linear response, the crystal was first relaxed again in r²SCAN, where its volume is 4.9% larger and its cell's proportions change by 3%."]}, "run_times": {"this_property": ["r²SCAN single point (9 atoms, 98 k-points): 9 s on 4 vCPUs (Intel Xeon).", "r²SCAN relaxation, 2 runs (9 atoms): 14 s (288 k-points, 6 steps) and 19 s (576 k-points, 4 steps) on 16 vCPUs (Intel Xeon).", "r²SCAN DFPT electron–phonon coupling with its ground state, Boltzmann resistivity and Eliashberg equations, stopped early after an imaginary phonon (9 atoms, 128 k-points, 16-point q-mesh): 8.6 min on 60 vCPUs (Intel Xeon).", "Together these used 8.7 vCPU-hours."]}}